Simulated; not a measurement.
{"formula": "TiAu2", "space_group": "I4/mmm", "property": "surface energy and work function", "of": {"face": "(1 0 1)", "terminations": ["Ti, with Au at 1.07 Å beneath it as cut", "Au, with Au at 1.05 Å beneath it as cut"]}, "method": {"name": "r²SCAN on a slab", "program": "dft", "known_error": "In our r²SCAN tests on four faces of Fe and Ni, work functions were 0.25 to 1.0 eV too low, and Fe's mean surface energy matched measurement; other magnets' are untested."}, "notes": ["The slab was started in the crystal's magnetic order, and no other was tried at the face.", "The surface stress is rough: in our test on one face of a metal, it went from 0.8 to 1.9 N/m with the mesh and the thickness.", "The moments are sizes, for each element's outermost atoms, however deep those lie. Each is within a sphere whose radius is about 0.4 of its atom's shortest bond, so a change in that bond at the face changes the value by that alone.", "The cut breaks 31.5 Ti–Au (2.81 to 2.88 Å), 12.6 Au–Au (2.84 Å) and 6.3 Ti–Ti (3.43 Å) bonds per nm², for the two new faces together.", "The slab's two sides differ, so its energy and stress are their means, and any pair of numbers is in the order of the terminations.", "The slab is bare and stoichiometric. A learned potential (PET-OMat) chose its cut and starting positions, from which r²SCAN relaxed it, with its middle held. A reconstruction may have been missed, and no other thickness was tried.", "The values leave out spin–orbit coupling.", "The remaining notes are on the crystal's structure and ground state.", "r²SCAN can give a metal moments that are too large, or that the real one lacks, and can choose the wrong order."], "structure": {"cell": {"a": 3.434, "c": 8.585}, "sites": [["Ti", "2a", 0, 0, 0], ["Au", "4e", 0, 0, 0.3356]], "relaxed_in": "r²SCAN", "starting_structure": "a calculated one from the Materials Project", "slab": {"atoms": 24, "thickness_A": 12.8, "surface_cell": {"a": 3.43, "b": 9.25, "gamma": 90.0}}}, "values": {"mean_surface_energy_J_per_m2": 1.83, "work_function_eV": [3.53, 4.56], "mean_tensile_surface_stress_averaged_over_directions_N_per_m": 0.9, "outer_atoms_move_out_from_slab_middle_A": [{"Ti": -0.3}, {"Au": -0.11}], "moment_within_spheres_of_topmost_atoms_μB": [{"Ti": 0.88}, {"Ti": 0.4}], "their_moment_within_spheres_in_the_crystal_μB": [{"Ti": 0.65}, {"Ti": 0.65}]}, "ground_state": {"method": "r²SCAN", "program": "dft", "energy_above_hull_meV_per_atom": 0, "magnetic_order": "antiferromagnetic"}, "notes_on_the_results": {"notes": ["Another cut of this face gives 1.87 J/m², as the mean of its two sides.", "Another cut of this face gives 1.78 J/m²."]}, "run_times": {"this_property": ["The learned potential PET-OMat, screening and relaxations of candidate slabs, 3 runs (at most 96 atoms): from 16 s (1 face) to 2.1 min (12 faces) on 16 vCPUs, summing to 3.1 min.", "r²SCAN relaxation in a fixed cell, 5 runs (spin-polarised, cell with vacuum): from 89 s (12 atoms, 121 k-points, 5 steps) to 87 min (48 atoms, 24 k-points, 5 steps) on 16 vCPUs, summing to 2.4 h.", "r²SCAN single point, 8 runs (spin-polarised): from 21 s (6 atoms, 2,048 k-points) to 51 min (48 atoms, 48 k-points, cell with vacuum) on 16 vCPUs, summing to 66 min.", "r²SCAN single point (48 atoms, 48 k-points, spin-polarised, cell with vacuum): 13 min on 32 vCPUs (AMD EPYC).", "Together these used 64 vCPU-hours.", "These runs were for 5 cuts of its faces together."]}}